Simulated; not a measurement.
{"formula": "Mg14CoFeO16", "space_group": "P4/mmm", "property": "band gap and magnetic moments under pressure", "method": {"name": "r²SCAN+U (U = 2.3 eV on Co and 2.5 eV on Fe), from cells of slightly less and more volume with the shape and atoms relaxed, at 0 K", "program": "dft", "known_error": "In our tests of r²SCAN on nine mostly stiff crystals without moments, the gap's dE/d ln V was on average 1.0 eV from the measured one and its dE/dP 7 meV per GPa, though a soft crystal's error per GPa can be many times that, and those tests say nothing of a magnet's slopes."}, "notes": ["The remaining notes are on the crystal's structure and ground state.", "In our tests on oxides, the gap in r²SCAN with a U missed measured ones by 0.5 eV on average, and was about as often too wide as too narrow.", "r²SCAN+U can choose the wrong magnetic order, or give one to a crystal that really has none."], "caution": "The crystal's structure or ground state is in some doubt; see the notes after the results.", "values": {"gap_slope_with_pressure_meV_per_GPa": -7.1, "gap_slope_with_log_volume_eV": 1.21, "least_direct_gap_slope_with_log_volume_eV": null, "log_moment_slope_with_log_volume": 0.04, "hydrostatic_bulk_modulus_GPa": 169}, "structure": {"cell": {"a": 8.451, "c": 4.203}, "sites": [["Mg", "2e", 0, 0.5, 0.5], ["Mg", "4k", 0.25, 0.25, 0.5], ["Mg", "4l", 0.2495, 0, 0], ["Mg", "4n", 0.2473, 0.5, 0], ["Co", "1b", 0, 0, 0.5], ["Fe", "1d", 0.5, 0.5, 0.5], ["O", "1a", 0, 0, 0], ["O", "1c", 0.5, 0.5, 0], ["O", "2f", 0, 0.5, 0], ["O", "4j", 0.2502, 0.2502, 0], ["O", "4m", 0.2523, 0, 0.5], ["O", "4o", 0.2441, 0.5, 0.5]], "relaxed_in": "r²SCAN+U (U = 2.3 eV on Co and 2.5 eV on Fe)", "starting_structure": "a calculated one from the Materials Project"}, "ground_state": {"method": "r²SCAN+U", "program": "dft", "energy_above_hull_meV_per_atom": 11, "band_gap_eV": 2.47, "magnetic_order": "antiferromagnetic"}, "notes_on_the_results": {"notes": ["With 2% less and more volume (steps of 0.02 in ln V), and the shape and atoms relaxed, in the same magnetic order, the pressure changes by +3.52 and −3.25 GPa, which is a bulk modulus of 169 GPa. Each 1% of volume changes a by 0.34% and c by 0.32%.", "The r²SCAN+U gap changes by −24 meV when squeezed and by +25 meV when stretched, so dE/d ln V is 1.21 eV and dE/dP is −7.1 meV per GPa.", "The least direct gap is given no slope, since the cell folds the bands of a smaller one.", "The integral of the spin density's size, which is 0.22 μB per atom, changes by −0.08% when squeezed and by +0.08% when stretched, so d ln m/d ln V is 0.04.", "The remaining notes are on the crystal's structure and ground state.", "The lowest calculated mixture of competing phases rests on the fitted energy of Co, with which that metal's compounds are usually off by 0.1 eV for each of its atoms, and seldom by over 0.3. Alloys and other metal-rich compounds of Co are left out in r²SCAN+U, and one of them might lower the mixture."]}, "run_times": {"this_property": ["r²SCAN+U relaxation in a fixed cell, 7 runs (64 atoms, 80 k-points, spin-polarised): from 2.1 min (3 steps) to 13 min (4 steps) on 16 vCPUs, summing to 40 min.", "r²SCAN+U single point with band energies, 3 runs (64 atoms, 80 k-points, spin-polarised): from 1.9 min to 2.5 min (both of those: bands at 27 k-points) on 16 vCPUs (Intel Xeon), summing to 6.8 min.", "Together these used 12 vCPU-hours."]}}